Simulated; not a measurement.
{"material": "amorphous HfSiO₄", "defect": "interstitial Pt", "method": "These results are calculated by density functional theory, in the hybrid HSE06 unless a key names another functional. The film is modelled by 6 periodic cells, with no surface, which were chosen from 8 for a low energy, a wide gap and few dangling bonds. First the learned potential PET-MAD-S 1.6 quenched them from the melt at about 70 K/ps, with springs to keep hot anions from pairing. r²SCAN then aged each by keeping whichever of over 100 local disturbances lowered it, and r²SCAN+rVV10 relaxed it to zero stress. Plain r²SCAN then relaxed its atoms once more. Each site is a random hollow of a cell. The film only relaxes about the defect, and isn't melted or annealed with it, so an impurity that was there during growth may be bonded otherwise. The search can move the defect by a bond or more, and to another place at each charge. Our plane-wave PAW DFT code relaxed each charge at fixed volume and spin, first in r²SCAN (500 eV) from distorted starts and from the neighbouring charges' structures, and then in HSE06 (450 eV) from the best of those, at Γ. Spin–orbit coupling and zero-point motion are left out. Charged cells have Kumagai and Oba's correction, and vertical levels that of Gake et al., both in our own code, with the film's dielectric constants from perturbation theory in r²SCAN, at Γ in one to three of its cells.", "known_error": "In our tests, mostly on vacancies, H and main-group guests in oxides and nitrides, a site's thermodynamic level in HSE06 moved by 0.05 eV in VASP at the same structures (root mean square), by 0.2 in a cell four times as large, and by 0.2 with 60% more starts, which moved a mean of six sites by 0.1. Most hardly moved, and a few by 1 eV or more. Those starts moved HSE06's vertical levels by 0.4 eV, and formation energies in both HSE06 and r²SCAN by 0.2, apart from two sites in Si₃N₄. Where we compared them, HSE06's gaps of such cells lay from about 1.5 eV under measured ones (SiO₂ and AlN) to about 1 over (Nb₂O₅), so whether a level near an edge is in a real film's gap isn't settled.", "check_against_measurements": "In HSE06, eleven vertical levels in amorphous oxides were 0.9 eV from measured absorption, photoemission and detrapping energies (root mean square), which misses our bar of 0.6, though an absorption also has the attraction that these leave out. The error in a change was 1.2 eV, against 2.1 for predicting none. HSE06's thermodynamic levels in two silicate glasses failed against redox potentials in melts: under 80% of pairs were in order, and changes were worse than predicting none. A melt compensates each charge and these cells don't, and the errors follow the defect's charge, by about 1 eV for each unit.", "definitions": "A level is the Fermi level at which two relaxed charges are equal in energy, whatever barrier lies between them. A vertical level keeps the atoms of its first charge, and has no attraction between electron and hole. Each method's edges are its own highest filled and lowest empty levels of the same cell with nothing added. They can be tail states, and they and the film's own traps can lie on the miscoordinated atoms that a fast quench leaves. U is the level at which a charge gains an electron less that at which it loses one. It is given only at sites where every carrier is on or beside the defect, and the spin on the Pt changes in both steps with no bond between anions made or broken, so its mean needn't be the difference of the mean levels. A carrier counts as spread if under about half of it lies in a sphere of 15 atoms' volume. So small a cell can't hold a shallow, hydrogen-like state. A state with no unpaired electron is spin-restricted. Each method has its own state of each charge, which is the lowest that it found, except that one with a spread carrier has to be 0.7 eV lower to count, and one with a carrier trapped elsewhere 0.5 eV. Charges that weren't tried can be lower, as the film itself can trap further carriers. A bond is any contact within 0.45 Å of the covalent radii's sum that no third atom bridges at over 80°. Formation energies have the Fermi level at the method's own valence edge, and exchange atoms with fcc Pt. They leave out what the glass itself gained, where undoing the defect shows a gain. If the Pt held all the change, its formal valence would be the charge. An atom's spin or share is that in its Voronoi cell.", "charges_tried": ["+3", "+2", "+1", "0", "−1"], "charges_left_out_as_too_large_for_the_cell": ["+4"], "site": "4 of 6", "place_angstrom": [3.9, 10.82, 10.77], "the_host_cells_atoms_by_number_of_bonds_in_r2scan": {"Hf": {"5": 4, "6": 9, "7": 5}, "O": {"2": 37, "3": 33, "4": 2}, "Si": {"4": 18}}, "structure_before_relaxing_made_from_the_r2scan_host": {"lattice_angstrom": [[11.671, 0.136, -0.065], [0.136, 11.793, 0.113], [-0.066, 0.114, 11.023]], "positions_angstrom": {"Hf1": [11.41, 11.2, 8.56], "Hf2": [4.65, 9.94, 5.41], "Hf3": [6.62, 8.73, 2.95], "Hf4": [5.67, 0.86, 3.98], "Hf5": [9.27, 8.8, 1.05], "Hf6": [10.23, 3.2, 1.16], "Hf7": [3.83, 8.27, 1.97], "Hf8": [5.29, 6.45, 5.55], "Hf9": [5.61, 5.52, 9.22], "Hf10": [6.31, 8.98, 8.08], "Hf11": [10.28, 2.3, 8.36], "Hf12": [6.39, 11.01, 0.47], "Hf13": [8.24, 10.66, 5.15], "Hf14": [5.71, 2.35, 0.66], "Hf15": [7.97, 11.83, 8.65], "Hf16": [9.15, 7.39, 5.7], "Hf17": [7.79, 4.68, 6.71], "Hf18": [9.25, 2.15, 4.93], "O19": [7.54, 10.64, 6.95], "O20": [0.67, 1.09, 8.43], "O21": [11.48, 3.58, 7.49], "O22": [1.17, 6.86, 9.68], "O23": [1.81, 2.32, 6.34], "O24": [0.93, 4.69, 5.54], "O25": [10.71, 7.82, 8.32], "O26": [3.38, 10.98, 4.02], "O27": [9.76, 3.53, 10.1], "O28": [8.96, 8.13, 10.3], "O29": [9.8, 1.26, 1.34], "O30": [9.29, 5.88, 3.7], "O31": [0.27, 10.84, 6.74], "O32": [4.72, 10.29, 7.57], "O33": [9.98, 5.2, 1.3], "O34": [6.14, 0.87, 2.03], "O35": [3.28, 0.73, 7.89], "O36": [2.2, 9.01, 2.75], "O37": [5.1, 0.8, 10.74], "O38": [0.75, 9.47, 9.25], "O39": [7.55, 3.04, 0.27], "O40": [1.28, 7.79, 7.23], "O41": [2.63, 3.85, 2.88], "O42": [7.49, 4.55, 8.91], "O43": [5.82, 8.44, 6.19], "O44": [0.48, 3.04, 1.47], "O45": [7.77, 3.82, 4.8], "O46": [8.24, 8.19, 7.69], "O47": [6.71, 10.28, 9.63], "O48": [8.19, 11.91, 10.83], "O49": [2.85, 3.02, 0.34], "O50": [10.01, 11.86, 4.85], "O51": [3.21, 7.4, 0.32], "O52": [4.95, 3.49, 9.88], "O53": [6.02, 0.78, 8.04], "O54": [11.15, 2.63, 5.03], "O55": [9.58, 10.19, 8.83], "O56": [1.72, 5.28, 0.78], "O57": [2.62, 9.2, 5.48], "O58": [9.0, 2.96, 6.75], "O59": [11.02, 7.04, 5.2], "O60": [4.76, 8.36, 3.94], "O61": [8.16, 2.05, 8.95], "O62": [5.77, 5.23, 7.15], "O63": [3.35, 5.34, 9.81], "O64": [4.64, 2.51, 4.15], "O65": [10.49, 0.72, 9.95], "O66": [5.55, 7.44, 8.97], "O67": [5.17, 9.63, 1.46], "O68": [9.67, 0.57, 7.51], "O69": [6.45, 5.68, 0.0], "O70": [5.45, 6.95, 2.13], "O71": [7.2, 4.95, 2.42], "O72": [1.85, 6.92, 4.72], "O73": [10.32, 10.45, 0.78], "O74": [4.59, 5.15, 4.21], "O75": [0.56, 10.4, 4.23], "O76": [7.75, 9.99, 1.79], "O77": [9.26, 3.27, 3.03], "O78": [0.17, 5.55, 3.18], "O79": [9.28, 5.81, 6.89], "O80": [6.27, 10.54, 4.17], "O81": [7.31, 6.32, 5.37], "O82": [7.77, 7.42, 1.72], "O83": [2.49, 3.04, 8.75], "O84": [10.49, 7.73, 2.14], "O85": [10.0, 9.55, 5.61], "O86": [8.04, 8.71, 4.37], "O87": [7.51, 0.94, 4.7], "O88": [4.97, 3.69, 1.9], "O89": [4.8, 0.22, 5.76], "O90": [3.67, 6.99, 6.59], "Si91": [9.37, 8.56, 8.81], "Si92": [6.72, 6.18, 1.47], "Si93": [3.33, 3.66, 9.94], "Si94": [0.61, 7.98, 8.66], "Si95": [10.43, 6.18, 2.49], "Si96": [9.82, 11.92, 0.34], "Si97": [11.12, 10.73, 5.34], "Si98": [4.7, 0.16, 7.4], "Si99": [4.22, 3.85, 3.33], "Si100": [2.11, 9.98, 4.02], "Si101": [0.49, 3.26, 6.1], "Si102": [2.05, 1.76, 7.84], "Si103": [0.53, 5.99, 4.7], "Si104": [2.3, 6.34, 10.68], "Si105": [8.12, 3.38, 9.85], "Si106": [1.89, 3.8, 1.45], "Si107": [8.33, 4.56, 3.47], "Si108": [2.34, 7.66, 6.06], "Pt109": [3.9, 10.82, 10.77]}}, "gap_in_hse06_ev": 5.93, "gap_in_r2scan_ev": 4.77, "levels": [{"charges": "+3/+2", "above_valence_edge_in_hse06_ev": 0.7, "below_conduction_edge_in_hse06_ev": 5.24, "above_valence_edge_in_r2scan_ev": 0.12}, {"charges": "+2/+1", "above_valence_edge_in_hse06_ev": 3.27, "below_conduction_edge_in_hse06_ev": 2.67, "above_valence_edge_in_r2scan_ev": 2.29}, {"charges": "+1/0", "above_valence_edge_in_hse06_ev": 2.11, "below_conduction_edge_in_hse06_ev": 3.83, "above_valence_edge_in_r2scan_ev": 1.35}, {"charges": "0/−1", "above_valence_edge_in_hse06_ev": 5.12, "below_conduction_edge_in_hse06_ev": 0.81, "above_valence_edge_in_r2scan_ev": 4.18}, {"charges": "+2/0", "above_valence_edge_in_hse06_ev": 2.69, "below_conduction_edge_in_hse06_ev": 3.25, "above_valence_edge_in_r2scan_ev": 1.82}], "vertical_levels": [{"from_charge": "+3", "to_charge": "+2", "above_valence_edge_in_hse06_ev": 1.88, "below_conduction_edge_in_hse06_ev": 4.06}, {"from_charge": "+2", "to_charge": "+3", "above_valence_edge_in_hse06_ev": -0.66, "below_conduction_edge_in_hse06_ev": 6.6, "notes_on_hse06": ["Here it lies within the valence band."]}, {"from_charge": "+2", "to_charge": "+1", "above_valence_edge_in_hse06_ev": 5.25, "below_conduction_edge_in_hse06_ev": 0.69}, {"from_charge": "+1", "to_charge": "+2", "above_valence_edge_in_hse06_ev": 0.24, "below_conduction_edge_in_hse06_ev": 5.69}, {"from_charge": "+1", "to_charge": "0", "above_valence_edge_in_hse06_ev": 4.25, "below_conduction_edge_in_hse06_ev": 1.68}, {"from_charge": "0", "to_charge": "+1", "above_valence_edge_in_hse06_ev": 0.83, "below_conduction_edge_in_hse06_ev": 5.11}, {"from_charge": "−1", "to_charge": "0", "above_valence_edge_in_hse06_ev": 2.72, "below_conduction_edge_in_hse06_ev": 3.22}], "u_by_charge_in_hse06_ev": {"+2": 2.57, "+1": -1.16, "0": 3.01}, "states_in_hse06": [{"charge": "+3", "unpaired_electrons": 1, "carriers": "on or beside the defect", "lowest_of_the_charges_tried_at_fermi_levels": "below 0.70 eV", "formation_energy_in_r2scan_ev": -2.05, "correction_included_in_hse06_ev": 1.81, "bonds_of_the_added_Pt": "O at 1.91, O at 1.94, O at 2.02, O at 2.04 Å", "atoms_with_most_spin": [{"atom": "Pt109", "spin": 0.65}, {"atom": "O67", "spin": 0.2, "from_the_added_atom_angstrom": 1.9, "bonds": "Pt at 1.94, Hf at 2.07, Hf at 2.19 Å"}, {"atom": "O64", "spin": 0.12, "from_the_added_atom_angstrom": 1.9, "bonds": "Si at 1.65, Pt at 1.91, Hf at 2.46 Å"}], "unpaired_electrons_tried_in_either_method": [1, 3], "starts": {"HSE06": 1, "r²SCAN": 28}, "largest_force_ev_per_angstrom": 0.022, "relaxed_positions_of_atoms_that_moved_over_0.15_angstrom": {"Hf2": [4.75, 10.29, 5.14], "Hf3": [6.43, 7.78, 3.99], "Hf4": [6.02, 1.51, 4.5], "Hf5": [9.0, 8.71, 1.23], "Hf6": [9.94, 3.24, 1.16], "Hf7": [3.91, 8.36, 1.77], "Hf8": [4.55, 5.14, 5.7], "Hf10": [6.29, 8.96, 7.8], "Hf11": [10.46, 2.43, 8.36], "Hf12": [6.4, 10.84, 0.16], "Hf14": [5.98, 2.64, 1.03], "Hf15": [8.08, 11.92, 8.53], "Hf16": [9.41, 7.68, 6.09], "Hf17": [7.66, 4.41, 6.83], "Hf18": [9.55, 2.1, 4.99], "O21": [11.74, 3.63, 7.47], "O23": [2.03, 2.23, 6.41], "O24": [1.27, 4.61, 5.46], "O25": [10.68, 7.93, 8.2], "O26": [3.18, 10.96, 3.71], "O28": [9.08, 8.15, 10.42], "O29": [9.64, 1.27, 1.3], "O30": [8.87, 5.71, 3.85], "O31": [0.4, 11.0, 6.71], "O32": [4.77, 10.35, 7.32], "O33": [9.67, 5.2, 1.44], "O34": [6.63, 1.89, 2.72], "O35": [3.27, 0.58, 8.11], "O36": [2.22, 8.77, 2.63], "O37": [5.16, 0.9, 11.62], "O39": [7.78, 3.16, 0.25], "O40": [1.41, 7.97, 7.21], "O41": [2.23, 3.6, 2.81], "O42": [7.53, 4.71, 8.97], "O43": [5.85, 8.71, 5.8], "O44": [0.18, 3.16, 1.26], "O45": [7.28, 3.69, 4.89], "O46": [8.28, 8.28, 7.83], "O47": [6.66, 10.13, 9.43], "O48": [8.07, 11.99, 10.67], "O49": [2.58, 3.01, 0.25], "O50": [10.13, 11.86, 4.75], "O51": [3.26, 7.44, 0.15], "O52": [5.0, 3.48, 10.15], "O54": [11.44, 2.56, 5.04], "O57": [2.8, 9.14, 5.28], "O58": [9.3, 3.24, 6.66], "O59": [10.92, 6.56, 5.67], "O60": [4.97, 9.01, 3.47], "O61": [8.16, 2.24, 8.74], "O62": [5.59, 4.62, 7.28], "O64": [3.96, 1.48, 3.16], "O66": [5.57, 7.3, 8.59], "O67": [4.48, 10.19, 1.0], "O68": [9.78, 0.72, 7.44], "O69": [6.28, 5.82, 0.09], "O70": [5.11, 6.75, 2.29], "O71": [6.95, 4.69, 2.36], "O72": [1.51, 7.05, 4.69], "O73": [9.98, 10.42, 0.91], "O74": [4.39, 3.47, 4.54], "O75": [0.57, 10.2, 4.19], "O76": [7.32, 9.81, 1.45], "O77": [9.13, 3.19, 3.24], "O78": [-0.19, 5.43, 3.39], "O79": [8.21, 6.13, 6.45], "O80": [6.42, 11.19, 4.33], "O81": [5.91, 6.07, 4.79], "O82": [7.49, 7.28, 2.1], "O83": [2.75, 3.02, 8.71], "O84": [10.14, 7.68, 2.48], "O85": [10.14, 9.64, 5.73], "O86": [8.16, 8.66, 4.66], "O87": [7.77, 1.09, 5.34], "O88": [4.6, 3.72, 1.88], "O89": [4.66, 0.58, 5.82], "O90": [3.51, 6.69, 6.29], "Si91": [9.4, 8.68, 8.95], "Si92": [6.46, 6.11, 1.63], "Si95": [10.06, 6.1, 2.72], "Si99": [3.73, 3.11, 3.09], "Si100": [2.07, 9.76, 3.87], "Si101": [0.76, 3.21, 6.1], "Si102": [2.16, 1.73, 7.95], "Si103": [0.43, 5.85, 4.81], "Si105": [8.21, 3.48, 9.77], "Si106": [1.63, 3.82, 1.31], "Si107": [8.0, 4.36, 3.57], "Pt109": [4.1, 11.87, 13.13]}}, {"charge": "+2", "unpaired_electrons": 0, "carriers": "on or beside the defect", "lowest_of_the_charges_tried_at_fermi_levels": "above 0.70 eV and below 2.69 eV", "formation_energy_in_r2scan_ev": -1.93, "correction_included_in_hse06_ev": 0.93, "bonds_of_the_added_Pt": "O at 2.02, O at 2.02, O at 2.04, O at 2.07 Å", "unpaired_electrons_tried_in_either_method": [0, 2], "starts": {"HSE06": 1, "r²SCAN": 21}, "largest_force_ev_per_angstrom": 0.015, "relaxed_positions_of_atoms_that_moved_over_0.15_angstrom": {"Hf2": [4.71, 10.18, 5.21], "Hf3": [6.49, 7.85, 3.94], "Hf4": [5.98, 1.1, 4.18], "Hf5": [9.05, 8.75, 1.23], "Hf6": [9.94, 3.26, 1.12], "Hf7": [3.89, 8.42, 1.76], "Hf8": [4.6, 5.34, 5.7], "Hf10": [6.31, 8.97, 7.86], "Hf11": [10.44, 2.4, 8.36], "Hf12": [6.38, 10.83, 0.27], "Hf13": [8.36, 10.74, 5.24], "Hf14": [5.98, 2.69, 1.05], "Hf16": [9.46, 7.69, 6.1], "Hf17": [7.67, 4.42, 6.8], "Hf18": [9.42, 2.17, 4.93], "O20": [0.73, 1.18, 8.56], "O21": [11.69, 3.61, 7.45], "O22": [1.22, 6.84, 9.52], "O23": [1.94, 2.19, 6.36], "O24": [1.22, 4.6, 5.45], "O26": [3.23, 11.04, 3.79], "O27": [9.83, 3.6, 9.96], "O28": [9.09, 8.13, 10.44], "O29": [9.65, 1.28, 1.33], "O30": [8.97, 5.79, 3.79], "O31": [0.43, 11.06, 6.75], "O32": [4.75, 10.3, 7.38], "O33": [9.76, 5.24, 1.38], "O34": [6.79, 1.93, 2.65], "O35": [3.26, 0.57, 8.03], "O36": [2.2, 8.9, 2.62], "O37": [5.22, 0.94, 11.67], "O39": [7.79, 3.2, 0.25], "O40": [1.34, 7.99, 7.15], "O41": [2.16, 3.54, 2.7], "O42": [7.54, 4.7, 8.94], "O43": [5.9, 8.68, 5.84], "O44": [0.19, 3.09, 1.1], "O45": [7.49, 3.76, 4.86], "O46": [8.29, 8.27, 7.85], "O47": [6.67, 10.13, 9.5], "O48": [8.09, 11.97, 10.73], "O49": [2.62, 2.97, 0.16], "O52": [5.03, 3.48, 10.1], "O53": [5.97, 0.7, 8.2], "O54": [11.32, 2.59, 5.02], "O57": [2.74, 9.2, 5.3], "O58": [9.25, 3.16, 6.71], "O59": [10.99, 6.65, 5.58], "O60": [4.86, 8.93, 3.55], "O61": [8.14, 2.19, 8.79], "O62": [5.62, 4.67, 7.26], "O64": [4.08, 1.65, 3.3], "O66": [5.58, 7.31, 8.61], "O67": [4.52, 10.16, 1.01], "O69": [6.32, 5.83, 0.07], "O70": [5.17, 6.83, 2.25], "O71": [7.0, 4.75, 2.35], "O72": [1.63, 7.0, 4.66], "O73": [10.05, 10.44, 0.92], "O74": [4.09, 3.87, 4.53], "O76": [7.39, 9.86, 1.55], "O78": [-0.1, 5.47, 3.32], "O79": [8.36, 6.1, 6.49], "O80": [6.49, 10.92, 4.28], "O81": [6.05, 6.14, 4.76], "O82": [7.55, 7.32, 2.08], "O83": [2.79, 3.03, 8.62], "O84": [10.24, 7.73, 2.42], "O85": [10.19, 9.68, 5.78], "O86": [8.23, 8.65, 4.69], "O87": [7.71, 1.03, 5.21], "O88": [4.6, 3.78, 1.89], "O89": [4.74, 0.46, 5.8], "O90": [3.57, 6.85, 6.36], "Si91": [9.4, 8.66, 8.98], "Si92": [6.51, 6.16, 1.61], "Si95": [10.15, 6.14, 2.65], "Si97": [11.28, 10.85, 5.37], "Si99": [3.69, 3.24, 3.11], "Si100": [2.08, 9.88, 3.87], "Si101": [0.69, 3.19, 6.07], "Si103": [0.49, 5.86, 4.76], "Si106": [1.62, 3.75, 1.19], "Si107": [8.09, 4.45, 3.51], "Pt109": [4.2, 11.93, 13.24]}}, {"charge": "+1", "unpaired_electrons": 1, "carriers": "on or beside the defect", "formation_energy_in_r2scan_ev": 0.36, "correction_included_in_hse06_ev": 0.43, "bonds_of_the_added_Pt": "O at 2.05, O at 2.10, O at 2.24, Hf at 2.81 Å", "atoms_with_most_spin": [{"atom": "Pt109", "spin": 0.74}, {"atom": "O67", "spin": 0.16, "from_the_added_atom_angstrom": 2.2, "bonds": "Hf at 2.02, Hf at 2.06, Pt at 2.24 Å"}], "unpaired_electrons_tried_in_either_method": [1, 3], "starts": {"HSE06": 1, "r²SCAN": 17}, "largest_force_ev_per_angstrom": 0.039, "relaxed_positions_of_atoms_that_moved_over_0.15_angstrom": {"Hf3": [6.45, 8.79, 2.85], "Hf4": [5.67, 1.11, 4.08], "Hf7": [3.46, 7.14, 2.84], "Hf12": [6.47, 10.9, 0.4], "Hf14": [5.89, 2.62, 0.95], "O22": [1.47, 7.08, 9.77], "O25": [10.79, 7.78, 8.57], "O26": [3.26, 10.89, 3.87], "O28": [8.84, 8.21, 10.26], "O31": [0.23, 10.86, 6.59], "O34": [6.63, 1.75, 2.51], "O36": [2.25, 8.71, 2.83], "O37": [5.09, 0.84, 11.55], "O38": [0.83, 9.57, 9.12], "O39": [7.72, 3.15, 0.29], "O41": [2.5, 3.98, 2.81], "O44": [0.41, 2.84, 1.54], "O51": [3.11, 6.83, 0.94], "O52": [5.0, 3.41, 10.0], "O56": [1.39, 4.98, 0.49], "O60": [4.71, 8.27, 4.07], "O64": [4.55, 2.77, 4.26], "O67": [5.22, 9.82, 1.56], "O74": [4.24, 5.47, 4.08], "O75": [0.5, 10.25, 4.1], "O87": [7.48, 0.93, 4.98], "O88": [4.87, 3.96, 1.94], "Si99": [4.06, 3.98, 3.33], "Si100": [2.04, 9.81, 3.95], "Si104": [2.28, 6.18, 10.8], "Si106": [1.76, 3.66, 1.38], "Pt109": [4.14, 11.81, 13.25]}}, {"charge": "0", "unpaired_electrons": 0, "carriers": "on or beside the defect", "lowest_of_the_charges_tried_at_fermi_levels": "above 2.69 eV and below 5.12 eV", "formation_energy_in_r2scan_ev": 1.7, "bonds_of_the_added_Pt": "O at 2.06, O at 2.07, Hf at 2.65 Å", "unpaired_electrons_tried_in_either_method": [0, 2], "starts": {"HSE06": 1, "r²SCAN": 27}, "largest_force_ev_per_angstrom": 0.042, "relaxed_positions_of_atoms_that_moved_over_0.15_angstrom": {"Hf2": [4.68, 10.06, 5.29], "Hf4": [5.75, 1.14, 4.04], "Hf8": [5.26, 6.37, 5.75], "Hf12": [6.42, 10.83, 0.38], "Hf14": [5.92, 2.64, 1.03], "O22": [1.27, 6.85, 9.55], "O26": [3.23, 11.11, 3.9], "O34": [6.8, 1.87, 2.57], "O36": [2.23, 9.05, 2.59], "O37": [5.18, 0.85, 11.6], "O39": [7.74, 3.18, 0.31], "O40": [1.25, 7.95, 7.15], "O43": [5.75, 8.46, 6.06], "O52": [5.02, 3.43, 10.05], "O60": [4.72, 8.7, 3.74], "O62": [5.74, 5.07, 7.21], "O64": [4.6, 2.71, 4.28], "O66": [5.63, 7.34, 8.8], "O67": [5.26, 9.35, 1.12], "O70": [5.48, 6.93, 2.32], "O74": [4.43, 5.3, 4.33], "O80": [6.39, 10.65, 4.2], "O83": [2.58, 2.91, 8.88], "O87": [7.58, 0.93, 5.03], "O88": [4.88, 3.98, 1.99], "Si93": [3.41, 3.56, 10.05], "Si99": [4.12, 3.99, 3.43], "Pt109": [4.22, 12.02, 13.34]}}, {"charge": "−1", "unpaired_electrons": 1, "carriers": "on or beside the defect", "lowest_of_the_charges_tried_at_fermi_levels": "above 5.12 eV", "formation_energy_in_r2scan_ev": 5.88, "correction_included_in_hse06_ev": -0.1, "bonds_of_the_added_Pt": "O at 2.24, Hf at 2.62 Å", "atoms_with_most_spin": [{"atom": "Pt109", "spin": 0.62}, {"atom": "O37", "spin": 0.17, "from_the_added_atom_angstrom": 2.2, "bonds": "Hf at 1.95, Hf at 2.05, Pt at 2.24 Å"}], "other_minima": [{"uncorrected_energy_over_this_in_hse06_ev": 0.24, "unpaired_electrons": 1}], "unpaired_electrons_tried_in_either_method": [1], "starts": {"HSE06": 2, "r²SCAN": 25}, "largest_force_ev_per_angstrom": 0.036, "relaxed_positions_of_atoms_that_moved_over_0.15_angstrom": {"Hf2": [4.6, 10.11, 5.27], "Hf4": [5.74, 1.18, 3.97], "Hf8": [5.26, 6.37, 5.76], "Hf12": [6.48, 10.88, 0.36], "Hf14": [5.96, 2.66, 1.07], "O26": [3.1, 11.01, 4.13], "O34": [6.9, 2.04, 2.64], "O37": [5.56, 1.01, 11.1], "O39": [7.82, 3.21, 0.33], "O43": [5.64, 8.43, 6.09], "O48": [8.29, 11.77, 10.73], "O52": [5.01, 3.53, 10.06], "O54": [11.19, 2.46, 5.18], "O60": [4.71, 8.71, 3.74], "O62": [5.77, 5.07, 7.22], "O64": [4.61, 2.76, 4.27], "O66": [5.6, 7.38, 8.83], "O67": [5.24, 9.47, 1.18], "O74": [4.44, 5.34, 4.3], "O75": [0.44, 10.1, 4.2], "O83": [2.59, 2.96, 8.86], "O87": [7.57, 0.92, 5.01], "O88": [4.85, 4.05, 1.95], "O90": [3.58, 6.88, 6.71], "Si99": [4.12, 4.02, 3.4], "Si100": [2.02, 9.83, 4.02], "Pt109": [4.41, 12.39, 13.0]}}]}